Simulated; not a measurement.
{"subject": "a clean grain boundary", "material": "Mo (bcc)", "boundary": "Σ5 (001) twist boundary", "method": "Plane-wave PAW DFT in our DFT code, at 0 K, without vibrations or spin–orbit coupling. The cell is a periodic bicrystal of 82 atoms, with two equivalent boundaries about 13 Å apart. r²SCAN relaxed its atoms (to 0.01 eV/Å, from a shaken start in place of the program's test for saddles) and its third vector, with the other two held at r²SCAN's bulk lattice. The boundary's energy is the bicrystal's excess over the perfect crystal, on the same k-points in the plane. The work of separation is the energy to part one boundary into two faces in the same repeat, so it has no plastic work and no larger reconstruction. The faces are as the cut leaves them, and may keep part of the boundary. r²SCAN relaxed the faces on a coarser mesh, and their energy is on the bicrystal's. The values in PBEsol and RPBE are single points on r²SCAN's structures, scaled evenly to each method's own bulk volume. The bicrystal's mesh has 72 k-points, a Gaussian smearing of 0.15 eV is extrapolated to none, and the smooth cutoff's middle is 450 eV in r²SCAN, 450 eV in PBEsol and 450 eV in RPBE. The search for lower electronic states was on for these energies.", "search": "Potentials only proposed the structures. 1,030 trials, many with annealing, varied the grains' slide and the boundary's number of atoms, in repeats of up to 2 coincidence cells. Most ran on the learned potential NEP89, and the learned potential PET-MAD ranked the best. The first two searches, which were independent, ended on the same energy. r²SCAN relaxed 5 candidates, and this is the lowest that ended soundly, or the simplest within 0.003 J/m² plus 0.7% of it. The cut is the weakest that the potential found among 72 flat and wavy ones, with the two weakest compared in r²SCAN.", "lab_check": "This sort missed its lab check, of clean boundaries in metals. The median of three of our higher-energy boundaries stood for a polycrystal. The energies were measured hot, and ours are at 0 K. Works of separation are unchecked.", "our_tests": "These are of samples from all our crystals. Of 62 boundaries searched again, about three times as long and from other seeds, 4 fell by 3 to 5% in energy and no other by over 1%. In 30, grains 1.7 times as thick changed the energy by 1.3% on average (at most 6.5%), and the excess volume by 0.03 Å (10% of its mean). Relaxing 13 again, with no symmetry and the program's own tolerances and test for saddles, left 12 within 0.5%, while one grain of the other transformed. On six, VASP's r²SCAN was within 3% of our DFT code's in the work of separation, and in the energy within 4%, or 0.003 J/m² for a twin of 0.02.", "geometry": {"disorientation_deg": 36.9, "lower_grain's_directions": {"x": "[310]", "y": "[-130]"}, "r²SCAN_lattice_constants_A": [3.151, 3.151, 3.151], "in_series": ["twist on (001), at 36.9° (the twist angle)"]}, "boundary_energy_J_m2": {"r²SCAN": 2.285, "PBEsol": 2.186, "RPBE": 2.021}, "work_of_separation_J_m2": {"r²SCAN": 4.71, "PBEsol": 5.04, "RPBE": 4.06}, "agreement": "The methods agree on the sign of the boundary's energy, and span 12% of r²SCAN's value. The methods agree on the sign of the work of separation, and span 21% of r²SCAN's value.", "r²SCAN_form": {"about": "A bond joins atoms within 3.8 Å. An atom is disturbed if its nearest shells, of twelve or more atoms, lie, as a root mean square, over a tenth of the shortest bond from their places in either grain. A hole's radius is the distance from its middle to the nearest nucleus. Counts are for one boundary.", "excess_volume_A3_per_A2": 0.18, "repeat_in_coincidence_cells": 1, "repeat's_area_A2": 49.6, "the_boundary's_plane_is": "no mirror or glide plane", "disturbed_atoms_per_nm2": 36.3, "net_bonds_missing_per_nm2": 8.1, "bonds_cut_in_separation_per_nm2": 56.4, "shortest_distances_A": {"bicrystal": {"Mo–Mo": 2.51}, "bulk": {"Mo–Mo": 2.73}}, "roomiest_hole's_radius_A": {"bicrystal": 2.09, "bulk": 1.76}}, "r²SCAN_sites": {"about": "The 8 most disturbed of the boundary's unlike sites, and then the bulk's.", "columns": ["element", "height_over_the_boundary_A", "in_each_repeat", "bonds", "shortest_bond_A", "mean_bond_A", "voronoi_volume_A3", "bader_charge_e"], "rows": [["Mo", 0.0, 2, 16, 2.67, 3.08, 17.3, 0.13], ["Mo", 0.39, 4, 12, 2.52, 2.85, 15.8, -0.06], ["Mo", 1.92, 4, 13, 2.51, 2.89, 15.9, -0.05], ["Mo", 1.73, 4, 15, 2.57, 3.03, 17.0, 0.06], ["Mo", 1.95, 2, 13, 2.66, 2.87, 15.3, -0.06], ["Mo", 3.41, 2, 13, 2.63, 2.88, 15.6, -0.02], ["Mo", 3.42, 4, 14, 2.6, 2.91, 15.4, -0.02], ["Mo", 3.4, 4, 14, 2.68, 2.91, 15.8, 0.01], ["Mo", "bulk", null, 14, 2.73, 2.91, 15.6, 0.0]]}, "r²SCAN_other_forms": [{"repeat_in_coincidence_cells": 2, "boundary_energy_J_m2": 2.326, "excess_volume_A3_per_A2": 0.18}, {"repeat_in_coincidence_cells": 2, "boundary_energy_J_m2": 2.477, "excess_volume_A3_per_A2": 0.22}], "r²SCAN_structure": {"about": "The relaxed bicrystal, in Cartesian Å. One boundary lies at z = 13.10, and the other at about 0.", "cell": [[4.982, -4.982, 0.0], [4.982, 4.982, 0.0], [-1.984, 1.984, 26.197]], "atoms": ["Mo 8.54 0.08 0.00", "Mo 5.40 1.92 0.00", "Mo 1.43 -0.25 0.39", "Mo 2.55 2.24 0.39", "Mo 3.64 0.35 1.73", "Mo 5.33 -3.34 1.73", "Mo 6.58 -0.43 1.92", "Mo 7.37 2.43 1.92", "Mo 4.48 3.49 1.95", "Mo 1.50 -0.46 3.40", "Mo 2.49 2.45 3.40", "Mo 4.48 -1.50 3.41", "Mo 5.46 1.50 3.41", "Mo 8.49 0.50 3.42", "Mo 5.48 -3.48 4.94", "Mo 3.49 0.49 4.95", "Mo 7.47 2.49 4.99", "Mo 6.48 -0.50 4.99", "Mo 4.48 3.49 5.00", "Mo 1.49 -0.49 6.54", "Mo 4.49 -1.49 6.55", "Mo 2.49 2.49 6.55", "Mo 5.48 1.49 6.55", "Mo 8.47 0.49 6.56", "Mo 0.50 1.49 8.10", "Mo 3.48 0.50 8.10", "Mo 2.49 -2.49 8.11", "Mo 6.48 -0.49 8.15", "Mo 4.49 3.48 8.16", "Mo 1.48 -0.50 9.68", "Mo 4.51 -1.50 9.69", "Mo 5.48 1.50 9.69", "Mo 2.50 2.53 9.70", "Mo 8.47 0.46 9.70", "Mo 0.50 1.49 11.15", "Mo 2.60 -2.43 11.17", "Mo 3.39 0.43 11.18", "Mo 4.64 3.34 11.37", "Mo 6.33 -0.35 11.37", "Mo 2.43 2.74 12.71", "Mo 3.55 5.23 12.71", "Mo 1.42 -0.08 13.10", "Mo 4.57 -1.92 13.10", "Mo 6.73 2.05 13.49", "Mo 4.24 0.94 13.49", "Mo 6.13 -0.15 14.82", "Mo 4.83 3.14 14.83", "Mo 1.93 1.89 15.02", "Mo -0.93 1.10 15.02", "Mo 2.99 -1.00 15.05", "Mo 6.94 1.99 16.50", "Mo 4.03 1.00 16.50", "Mo 2.99 3.98 16.51", "Mo 4.98 -1.97 16.51", "Mo 1.00 -0.02 16.52", "Mo 4.98 2.99 18.04", "Mo 5.99 0.00 18.04", "Mo -0.99 1.00 18.09", "Mo 2.00 1.98 18.09", "Mo 2.99 -1.00 18.10", "Mo 6.98 1.99 19.64", "Mo 2.99 3.98 19.65", "Mo 3.99 0.99 19.65", "Mo 4.99 -1.99 19.65", "Mo 1.00 -0.01 19.66", "Mo 4.99 2.99 21.20", "Mo 5.98 0.00 21.20", "Mo 3.99 5.97 21.21", "Mo 1.99 1.99 21.25", "Mo 3.00 -1.00 21.25", "Mo 6.98 2.01 22.78", "Mo 3.00 3.96 22.79", "Mo 0.00 2.98 22.79", "Mo 3.95 0.99 22.80", "Mo 1.04 0.00 22.80", "Mo 4.99 2.98 24.25", "Mo 3.92 5.87 24.27", "Mo 6.05 0.10 24.27", "Mo 3.15 -1.15 24.47", "Mo 1.84 2.14 24.47", "Mo 3.74 1.05 25.81", "Mo 1.25 -0.07 25.81"]}, "run_times": ["search for the boundary's low forms, on the learned potential NEP89 (in LAMMPS) and the learned potential PET-MAD, 2 runs: 474 to 571 s each on 16 vCPUs (AMD EPYC).", "r²SCAN relaxation of the bulk, in our DFT code (1 atoms): 12 s on 16 vCPUs (AMD EPYC).", "r²SCAN relaxation of one form of the boundary, with single points of it and of the perfect crystal, in our DFT code, 3 runs (82 to 88 atoms): 270 to 294 s each on 16 vCPUs (AMD EPYC).", "r²SCAN relaxation of one form of the boundary, with single points of it and of the perfect crystal, in our DFT code, 2 runs (164 to 182 atoms): 307 to 435 s each on 32 vCPUs (AMD EPYC).", "search for the boundary's lowest vacancy and self-interstitial, on the search's potentials (164 atoms): 127 s on 16 vCPUs (AMD EPYC).", "r²SCAN relaxation of the boundary's supercell, in our DFT code, 2 runs (164 atoms): 72 to 122 s each on 16 vCPUs (AMD EPYC).", "search for the weakest cut, on the learned potential PET-MAD (82 atoms): 75 s on 16 vCPUs (AMD EPYC).", "r²SCAN relaxation and single point of the cleaved cell, in our DFT code, 2 runs (82 atoms): 965 to 1,162 s each on 16 vCPUs (AMD EPYC).", "r²SCAN single points of the bicrystal and the perfect crystal, in our DFT code (82 atoms): 1,039 s on 16 vCPUs (AMD EPYC).", "PBEsol relaxation of the bulk, in our DFT code (1 atoms): 13 s on 16 vCPUs (AMD EPYC).", "PBEsol single points of the bicrystal and the perfect crystal, in our DFT code (82 atoms): 221 s on 16 vCPUs (AMD EPYC).", "PBEsol single point of the cleaved cell, in our DFT code (82 atoms): 367 s on 16 vCPUs (AMD EPYC).", "RPBE relaxation of the bulk, in our DFT code (1 atoms): 13 s on 16 vCPUs (AMD EPYC).", "RPBE single points of the bicrystal and the perfect crystal, in our DFT code (82 atoms): 224 s on 16 vCPUs (AMD EPYC).", "RPBE single point of the cleaved cell, in our DFT code (82 atoms): 440 s on 16 vCPUs (AMD EPYC).", "r²SCAN single points of the bicrystal and the perfect crystal, in our DFT code, 2 runs (164 to 182 atoms): 1,302 to 1,643 s each on 32 vCPUs (AMD EPYC)."]}